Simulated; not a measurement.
{"formula": "C2H14N2O6P2", "space_group": "P2_1/c", "property": "effective masses", "method": {"name": "r²SCAN+rVV10 without spin–orbit coupling or phonons, as the bare bands' conductivity masses, averaged over each edge's carriers at 300 K", "program": "The DFT code and BoltzTraP2 26.3.1"}, "notes": ["A carrier's mass is the harmonic mean over directions.", "The distance to the next band is the least at one k-point, among the states within 0.1 eV of the edge.", "The remaining notes are on the crystal's structure and ground state.", "In a crystal of molecules, the gap in r²SCAN+rVV10 was typically 35 to 45% narrower than by G₀W₀ in our tests."], "caution": "Some of these results are doubtful; see the notes after them.", "structure": {"cell": {"a": 4.62, "b": 15.582, "c": 6.37, "beta": 102.94}, "sites": [["C", "4e", 0.0344, 0.0254, 0.1043], ["H", "4e", 0.0597, 0.1536, 0.1954], ["H", "4e", 0.1253, 0.5106, 0.2979], ["H", "4e", 0.1675, 0.134, 0.9614], ["H", "4e", 0.1991, 0.6323, 0.533], ["H", "4e", 0.2575, 0.0116, 0.198], ["H", "4e", 0.1895, 0.6476, 0.0272], ["H", "4e", 0.4416, 0.7547, 0.8627], ["P", "4e", 0.4164, 0.1746, 0.5997], ["O", "4e", 0.1059, 0.1888, 0.4647], ["O", "4e", 0.3995, 0.6248, 0.0426], ["O", "4e", 0.4375, 0.1307, 0.8137], ["N", "4e", 0.0149, 0.1183, 0.0537]], "relaxed_in": "r²SCAN+rVV10", "starting_structure": "a measured one from the Crystallography Open Database"}, "values": {"electron_mass_mₑ": 1.1, "electron_masses_by_direction_mₑ": {"along a": 0.84, "along b": 1.1, "normal to the ab plane": 1.6}, "electron_density_of_states_mass_mₑ": 1.1, "effective_density_of_conduction_states_at_300_K_per_cm3": 2.9e+19, "conduction_bottom_at": "Γ", "distance_to_the_next_conduction_band_eV": 0.11, "hole_mass_mₑ": 7.9, "hole_masses_by_direction_mₑ": {"at 4° from a": 3.8, "at 4° from the normal to the ab plane": 10, "along b": 44}, "hole_density_of_states_mass_mₑ": 11, "effective_density_of_valence_states_at_300_K_per_cm3": 9e+20, "valence_top_at": "Γ", "distance_to_the_next_valence_band_eV": 0.0}, "ground_state": {"method": "r²SCAN+rVV10", "program": "dft", "energy_above_hull_meV_per_atom": 87, "magnetic_order": "none"}, "notes_on_the_results": {"notes": ["The remaining notes are on the crystal's structure and ground state.", "Its volume ends 6% smaller than in the measured structure from which it began. The calculation leaves out thermal and zero-point expansion."], "on_the_method": {"known_error": "We have no test on crystals of molecules or on bands as narrow as its holes', whose masses depend strongly on the functional, and whose real carriers often hop as small polarons."}}, "run_times": {"this_property": ["r²SCAN+rVV10 single point with band energies, 6 runs (52 atoms, 20 k-points): from 16 s (bands at 48 k-points) to 77 s (bands at 232 k-points) on 16 vCPUs (Intel Xeon), summing to 4.2 min.", "BoltzTraP2, band interpolation and Boltzmann transport (52 atoms, 9 bands, 623 irreducible k-points): 16 s on 4 vCPUs (AMD EPYC).", "Together these used 68 vCPU-minutes."]}}